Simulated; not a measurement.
{"formula": "AgCoF3", "space_group": "P-1", "property": "electric field gradients and quadrupole couplings", "method": {"name": "r²SCAN+U (U = 2.3 eV on Co)", "program": "dft", "known_error": "In our tests on 74 crystals, none a known magnet or with a U, 83 quadrupole couplings lay typically 10% from the measured ones, but small ones can be far off, and in four salts with nearly degenerate d orbitals Fe's Mössbauer splittings were mostly 1.6 to 3 times too large."}, "notes": ["The gradients are for atoms at rest. Vzz is the tensor's principal value of largest size. A coupling is the size of eQVzz/h, for the isotope's tabulated quadrupole moment Q (Stone, IAEA, INDC(NDS)-0833, 2021). A site's number counts its element's sites in the structure's order.", "The remaining notes are on the crystal's structure and ground state.", "The crystal's structure is within 0.1 Å of space group R-3.", "In our tests on five chlorides and bromides, the gap in r²SCAN with a U was up to 1.5 eV too narrow. We have tested no fluoride, whose gap may be several eV too narrow.", "r²SCAN+U can choose the wrong magnetic order, or give one to a crystal that really has none.", "With a U, an order of the d orbitals can distort a crystal far more than it really does."], "caution": "The crystal's structure or ground state is in some doubt; see the notes after the results.", "values": {"sites": {"Ag": {"Vzz_1e21_V_per_m2": -1.65, "asymmetry": 0.39}, "Co": {"Vzz_1e21_V_per_m2": 9.0, "asymmetry": 0.2, "isotope": "59Co", "quadrupole_coupling_size_MHz": 91.4, "highest_NQR_line_MHz": 19.5}, "F1": {"Vzz_1e21_V_per_m2": -5.08, "asymmetry": 0.29}, "F2": {"Vzz_1e21_V_per_m2": -5.36, "asymmetry": 0.33}, "F3": {"Vzz_1e21_V_per_m2": -5.25, "asymmetry": 0.25}}}, "structure": {"cell": {"a": 5.379, "b": 5.397, "c": 6.305, "alpha": 65.3, "beta": 65.14, "gamma": 60.15}, "sites": [["Ag", "2i", 0.1412, 0.1459, 0.0667], ["Co", "2i", 0.338, 0.337, 0.4862], ["F", "2i", 0.0608, 0.6977, 0.2939], ["F", "2i", 0.3084, 0.5432, 0.7109], ["F", "2i", 0.4595, 0.0609, 0.2875]], "relaxed_in": "r²SCAN+U (U = 2.3 eV on Co)", "starting_structure": "a calculated one from the Alexandria database"}, "ground_state": {"method": "r²SCAN+U", "program": "dft", "energy_above_hull_meV_per_atom": 40, "magnetic_order": "ferromagnetic", "kind_of_order_is_decided_in_this_method": false}, "notes_on_the_results": {"notes": ["By Löwdin's projections, Co's d orbitals hold 7.19 electrons, and dxy + dx²−y² − (dxz + dyz)/2 − dz² is +0.34, with z along the axis of Vzz. These counts move charge from anions to cations, so they compare only between sites with like neighbours, and to about 0.03 electron. A positive imbalance makes Vzz more positive, but uneven p orbitals, which aren't counted, often outweigh it.", "The gradients are those of the magnetic state, whose order, uneven filling of the orbitals or slight distortion can give a site a gradient or an asymmetry that the structure's symmetry forbids. Where it makes a site's atoms differ, the largest is given. Vzz runs from −1.65 to −1.53 at Ag. An NQR line leaves out the hyperfine field of that order, which would split it.", "The remaining notes are on the crystal's structure and ground state.", "The crystal's relaxation began in space group R-3 with 10 atoms in the primitive cell, and didn't keep that symmetry.", "The crystal lies 40 meV per atom above another structure of this formula, one from our own calculations in space group C2/c.", "The magnetic order is undecided, since the lowest states are too close to rank with confidence.", "The gap depends on the order: in r²SCAN+U and on the same k-points, another state, with opposed spins and no net moment, has a gap that is 0.12 eV wider.", "The electrons with a U may settle in several states, and this is the lowest that a search found in this cell."]}, "run_times": {"this_property": ["r²SCAN+U single point with electric field gradients (10 atoms, 294 k-points, spin-polarised): 52 s on 16 vCPUs (AMD EPYC).", "r²SCAN+U single point (10 atoms, 294 k-points, spin-polarised): 54 s on 16 vCPUs (AMD EPYC).", "Together these used 28 vCPU-minutes."]}}